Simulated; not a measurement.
{"formula": "PrCrTeO6", "space_group": "P-31c", "property": "surface energy and band edges", "of": {"face": "(0 0 0 1)", "termination": "half a plane of Pr, with 3 O at 1.50 Å beneath it as cut"}, "method": {"name": "r²SCAN+U (U = 1 eV on Cr) on a slab", "program": "our DFT code"}, "notes": ["The cut leaves half of one plane on each side, and a face that ends in a whole plane can have very different values.", "The cut breaks 13.0 Pr–O (2.43 Å) bonds per nm², for the two new faces together.", "With a U, the d or f electrons at a face may have several states, and no other was sought.", "The slab is bare and stoichiometric. A learned potential (PET-OMat) chose its cut and starting positions, from which r²SCAN+U relaxed it.", "The values leave out spin–orbit coupling.", "The remaining notes are on the crystal's structure and ground state.", "Pr is calculated as trivalent, with its 4f electrons held in the core, so their moment and levels are left out. Its PAW file is pslibrary's, regenerated with an added f projector that was set by agreement with VASP.", "Pr's filled 4f level can really lie above the anions' bands, and narrow the gap greatly.", "In our tests on oxides, the gap in r²SCAN with a U missed measured ones by 0.5 eV on average, and was about as often too wide as too narrow.", "The ground state's values with spin–orbit coupling are our DFT code's without it, plus the changes that VASP finds in r²SCAN+U, since our DFT code can't add it with our PAW files that hold 4f electrons in the core.", "r²SCAN+U can choose the wrong magnetic order, or give one to a crystal that really has none."], "caution": "Some of these results are doubtful; see the notes after them.", "structure": {"cell": {"a": 5.167, "c": 10.298}, "sites": [["Pr", "2b", 0, 0, 0], ["Cr", "2c", "1/3", "2/3", 0.25], ["Te", "2d", "2/3", "1/3", 0.25], ["O", "12i", 0.0089, 0.3747, 0.6452]], "relaxed_in": "r²SCAN+U (U = 1 eV on Cr)", "starting_structure": "a calculated one from the Materials Project", "slab": {"atoms": 36, "thickness_A": 10.3, "surface_cell": {"a": 5.17, "b": 8.95, "gamma": 90.0}}}, "values": {"surface_energy_J_per_m2": null, "ionisation_energy_eV": null, "electron_affinity_eV": null}, "ground_state": {"method": "r²SCAN+U", "program": "our DFT code", "energy_above_hull_meV_per_atom": 0, "magnetic_order_without_4f_moments": "antiferromagnetic"}, "notes_on_the_results": {"notes": ["More than 3.5 Å below the face, neighbouring atoms move 0.5 Å against each other as the slab relaxes, so it may no longer be a piece of this crystal. So its figures are unreliable, and none is given as a value."], "on_the_method": {"known_error": "None applies, since it gives no value."}}, "run_times": {"this_property": ["The learned potential PET-OMat, first guess at the structure, which DFT may not use (36 atoms): 7 s on 4 vCPUs (Intel Xeon).", "The learned potential PET-OMat, screening and relaxations of candidate slabs, 4 runs: from 2.6 min (at most 96 atoms, 1 face) to 14 min (at most 200 atoms, 9 faces) on 16 vCPUs, summing to 23 min.", "Our DFT code, r²SCAN+U relaxation in a fixed cell, 5 runs (spin-polarised, cell with vacuum): from 51 s (36 atoms, 8 k-points, 7 steps) to 4.7 min (108 atoms, 10 k-points, 6 steps) on 16 vCPUs, summing to 13 min.", "Our DFT code, r²SCAN+U single point, 8 runs (spin-polarised): from 21 s (36 atoms, 36 k-points) to 3.8 min (72 atoms, 18 k-points, cell with vacuum) on 16 vCPUs (AMD EPYC), summing to 14 min.", "Our DFT code, r²SCAN+U single point, 2 runs (36 atoms, spin-polarised): 57 s (24 k-points) and 3.1 min (90 k-points) on 4 vCPUs (Intel Xeon 6975P-C).", "Our DFT code, r²SCAN+U single point with band energies, 4 runs (spin-polarised): from 14 s (36 atoms, 18 k-points, bands at 1 k-point) to 4.3 min (108 atoms, 18 k-points, bands at 22 k-points, cell with vacuum) on 16 vCPUs (AMD EPYC), summing to 8.7 min.", "Our DFT code, HSE06 single point with band energies (36 atoms, 18 k-points, bands at 4 k-points, spin-polarised): 8.5 min on 16 vCPUs (AMD EPYC).", "Our DFT code, HSE06 single point, 2 runs (72 atoms, spin-polarised, cell with vacuum): 70 min (6 k-points) and 3.7 h (8 k-points) on 32 vCPUs (AMD EPYC).", "Together these used 174 vCPU-hours.", "These runs were for 3 cuts of its faces together."]}}